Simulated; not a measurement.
{"formula": "KLaTe2", "space_group": "R-3m", "property": "band gap under pressure", "method": {"name": "r²SCAN+rVV10, from cells of slightly less and more volume with the shape and atoms relaxed, at 0 K", "program": "dft", "known_error": "In our tests of r²SCAN on nine mostly stiff crystals without moments, the gap's dE/d ln V was on average 1.0 eV from the measured one and its dE/dP 7 meV per GPa, though a soft crystal's error per GPa can be many times that."}, "notes": ["The slopes leave out spin–orbit coupling, which can change them.", "The remaining notes are on the crystal's structure and ground state.", "The gap in r²SCAN+rVV10 is typically 20 to 30% too narrow, by our tests.", "With spin–orbit coupling a gap in r²SCAN+rVV10 is usually too narrow, so it needn't be nearer the real one than the gap without."], "values": {"gap_slope_with_pressure_meV_per_GPa": -71.6, "gap_slope_with_log_volume_eV": 2.02, "least_direct_gap_slope_with_log_volume_eV": 1.86, "hydrostatic_bulk_modulus_GPa": 28.2}, "structure": {"cell": {"a": 4.686, "c": 24.219}, "sites": [["K", "3a", 0, 0, 0], ["La", "3b", 0, 0, 0.5], ["Te", "6c", 0, 0, 0.2402]], "relaxed_in": "r²SCAN+rVV10", "starting_structure": "a measured one from the Crystallography Open Database"}, "ground_state": {"method": "r²SCAN+rVV10", "program": "dft", "energy_above_hull_meV_per_atom": 0, "band_gap_eV": 1.91, "band_gap_with_spin_orbit_eV": 1.66, "magnetic_order": "none"}, "notes_on_the_results": {"notes": ["With 2% less and more volume (steps of 0.02 in ln V), and the shape and atoms relaxed, the pressure changes by +0.59 and −0.54 GPa, which is a bulk modulus of 28.2 GPa. Each 1% of volume changes a by 0.27% and c by 0.46%.", "The r²SCAN+rVV10 gap changes by −42 meV when squeezed and by +39 meV when stretched, so dE/d ln V is 2.02 eV and dE/dP is −71.6 meV per GPa.", "The least direct gap changes by −38 meV when squeezed and by +36 meV when stretched, so its dE/d ln V is 1.86 eV and its dE/dP is −66.0 meV per GPa."]}, "run_times": {"this_property": ["r²SCAN+rVV10 relaxation in a fixed cell, 5 runs (4 atoms, 256 k-points): from 8 s (1 step) to 17 s (3 steps) on 4 vCPUs (AMD EPYC), summing to 59 s.", "r²SCAN+rVV10 single point with band energies, 3 runs (4 atoms, 64 k-points): from 8 s (bands at 26 k-points) to 9 s (bands at 39 k-points) on 4 vCPUs (AMD EPYC), summing to 25 s.", "Together these used 5.6 vCPU-minutes."]}}